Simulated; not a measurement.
{"formula": "SnGeTe2", "space_group": "Pm", "property": "barrier to an ion's migration", "of": {"ion": "Sn", "charge": 2, "mechanism": "vacancy", "path": "the easiest"}, "method": {"name": "r²SCAN+rVV10 in a supercell, on paths from nudged elastic bands in the learned potential PET-MAD", "program": "The DFT code, with UPET 0.3.1 and ASE 3.30 for the paths", "known_error": "For doubly charged ions in crystals without moments we have compared only four barriers with measurements, which plain r²SCAN missed by 0.1 to 0.3 eV, three of them too low."}, "notes": ["The barrier is the least energy, above the lowest form of one isolated vacancy, at which the hops that were found join into an endless path. The energy to make the vacancy, its binding to other defects, and zero-point motion are left out.", "The potential's own figures and the size corrections come from structures that the learned potential PET-MAD relaxed and DFT didn't. The potential was trained on r²SCAN, and has no notion of charge.", "Each energy has its own size correction, for the strain between the defect and its periodic copies, which the potential finds in a cell of 288 atoms. By a sum over point charges, the charge's interaction with its copies makes the barrier too high by about 0.6 eV divided by the static permittivity, which wasn't calculated.", "The search follows a limited number of forms and hops, and can miss a lower path.", "Fixed settings of the search for hops, unless a run says otherwise: BFGS relaxes the defect's forms to 0.015 eV/Å or for 150 steps, whichever comes first. Each hop is first relaxed halfway along, in up to 5 of the roomiest ways past the atoms in between. Only hops that may bear on a barrier, and a few more, get a band, by one of those ways. Another way gets one only if its middle lies below that band's top, so a lower way can be missed. A band starts with 5 to 9 images between its ends, and has springs of 1 eV/Å² and the improved tangent. FIRE moves it to 0.3 eV/Å or for 25 steps, and then, with its top image climbing and looser limits for the others, to 0.04 eV/Å or for 80 steps. A band that passes a resting place is split there. A top image that hasn't settled is then moved on its own, by BFGS. A hop is given up if its ends relax to other places, if over 0.12 eV/Å is left on its top image, or if an atom jumps over 2.2 Å between images. In a larger cell BFGS relaxes each form and saddle to 0.01 eV/Å or for 110 steps, with a saddle kept from moving along its band. Any band still running 120 minutes into the search is stopped, and so is any relaxation at 180 minutes.", "Fixed settings of DFT's correction of a hop: it takes up to 10 quasi-Newton steps, which start from the potential's force constants and move no atom over 0.2 Å. They end once the next is predicted to change the energy by under 0.02 eV, or 0.06 after the last that is allowed, and that change is added. A saddle whose first forces reach 0.15 eV/Å (rms) is also tested by a step off it, if any step is left.", "The values leave out spin–orbit coupling.", "The remaining notes are on the crystal's structure and ground state.", "With spin–orbit coupling a gap in r²SCAN+rVV10 is usually too narrow, so it needn't be nearer the real one than the gap without."], "caution": "Some of these results are doubtful; see the notes after them.", "values": {"barrier_eV": 1.64, "path_crosses_the_crystal": "along b", "hops_calculated_in_DFT": [{"between": "two Sn sites", "length_Å": 4.32, "direction": "along b", "saddle_above_the_lowest_form_eV": 1.64}, {"between": "two Sn sites", "length_Å": 4.48, "direction": "along a", "saddle_above_the_lowest_form_eV": 1.66}], "neighbours_of_the_moving_ion": {"at_the_limiting_saddle": "4 Te at 2.89 to 3.11 Å and 2 Ge at 3.12 to 3.57 Å", "nearest_other_atom_there": "Te at 4.51 Å", "nearest_Te_there_had_they_not_moved": "2.51 to 3.22 Å", "nearest_Te_when_it_is_on_its_lattice_site": "6 at 3.03 to 3.22 Å"}, "size_correction_in_the_barrier_eV": -0.01, "by_the_learned_potential_alone": {"barrier_eV": 1.3, "energies_along_the_limiting_hop_without_size_correction_eV": [0.0, 0.19, 0.88, 1.3, 1.24, 1.21, 1.25, 1.31, 0.88, 0.19, 0.0], "limiting_hop_bows_by_Å": 1.1}}, "structure": {"cell": {"a": 4.478, "b": 4.32, "c": 6.234, "beta": 92.43}, "sites": [["Sn", "1a", 0, 0, 0], ["Ge", "1b", 0.4589, 0.5, 0.5198], ["Te", "1a", 0.0429, 0, 0.4858], ["Te", "1b", 0.5253, 0.5, 0.9706]], "relaxed_in": "r²SCAN+rVV10", "starting_structure": "an ordered model of a disordered alloy, made by putting other elements into a structure from the Materials Project or the Crystallography Open Database and relaxing it with the learned potential PET-OMat"}, "ground_state": {"method": "r²SCAN+rVV10", "program": "dft", "energy_above_hull_meV_per_atom": 34, "magnetic_order": "none"}, "notes_on_the_results": {"notes": ["The supercell has 48 atoms and repeats every 11.7 Å, with the crystal's lattice held. The vacancy is made by removing Sn²⁺, against a uniform background charge, so no polaron goes with it. The crystal's gap is too narrow to tell whether the vacancy keeps that charge, or passes some of it to the bands.", "In the potential, and before any correction for the cell's size, the limiting hop has a resting place on the way, 0.09 eV below the saddle.", "On the potential's vacancy and saddle, r²SCAN+rVV10 found forces of 0.10 eV/Å (rms). Relaxing them in r²SCAN+rVV10 moved atoms by up to 0.36 Å. That took 1 step for the vacancy and 2 steps for the saddle.", "Of 4 candidate hops, the potential has a finished band for each. With no correction for the cell's size, it has the limiting hop's top at 1.31 eV. The lowest hops that this calculation left to the potential are one of 6.23 Å along c, with its top at 2.09 eV; one of 6.22 Å along ⟨110⟩, at 2.22 eV by a path that bows 2.1 Å.", "By the potential alone, on structures that it relaxed and with its size corrections, joining hops into one network in the ab plane takes 0.12 eV more than its own easiest path.", "Joining hops into one network in all three directions takes 1.91 eV, by a calculation that rests partly on structures which only the potential relaxed. The search tries no hop longer than 6.3 Å, and the 1.91 eV hop is nearly that long, so it may have missed a lower path. The 1.91 eV is by Sn's own sites alone, and a path by way of Ge's is probably lower.", "To the potential this lattice is squeezed, with a mean pressure of 0.8 GPa, which can shift its own values.", "In the supercell the potential has 1.31 eV for the saddle that limits its own easiest path, and on the same structures, with no atom moved, a second potential, PET-OMat, has 1.24 eV.", "The remaining notes are on the crystal's structure and ground state.", "In r²SCAN+rVV10, a gap as narrow as this crystal's is often half the real one, or less."]}, "run_times": {"this_property": ["The learned potential PET-MAD, relaxations and nudged elastic bands for a vacancy's hops, then single points of the smaller cell in PET-OMat (47 atoms, at least 4 paths, minima and saddles relaxed again with 287 atoms): 3.6 min on 16 vCPUs (Intel Xeon).", "The learned potential PET-MAD, finite-difference Hessian to precondition DFT's steps, 3 runs (47 atoms): 19 to 23 s each on 4 vCPUs (AMD EPYC), summing to 63 s.", "r²SCAN+rVV10 single point, 7 runs (47 atoms, 4 k-points, charged cell): 14 to 18 s each on 16 vCPUs (AMD EPYC), summing to 1.9 min.", "Together these used 92 vCPU-minutes."]}}